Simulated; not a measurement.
{"formula": "LiZnN", "space_group": "F-43m", "property": "the gap and the moments in HISS, a hybrid with two range separations", "method": {"name": "a middle-range hybrid, starting from the crystal as relaxed in r²SCAN", "program": "dft", "run_in": "HISS", "in_general": "HISS has exact exchange only at middle range (Lucero et al., 2012). Spin–orbit coupling and zero-point motion are left out. Allowing for those, in our tests it usually beat HSE06 in main-group semiconductors above 1.5 eV (tetrahedral ones mostly within 0.3), copper and silver halides, and wide-gap ionic crystals, though there it stays too narrow. Narrower gaps were too wide, and transition-metal oxides' by up to 3 eV. The DFT code gives the levels and the moments, and our own scripts find the band edges among them.", "caveats": ["The authors of HISS fitted its three parameters partly to the band gaps of a small set of solids, and this crystal may have been among them."]}, "notes": ["The DFT code calculated the crystal as relaxed in r²SCAN, with no atom moved, in HISS, which has exact exchange only at middle range, on PBE: at most 36%, where two electrons are 0.8 Å apart, and none where they meet or are far apart."], "structure": {"cell": {"a": 4.863}, "sites": [["Li", "4a", 0, 0, 0], ["Zn", "4b", 0.5, 0.5, 0.5], ["N", "4c", 0.25, 0.25, 0.25]], "relaxed_in": "r²SCAN", "starting_structure": "a measured one from the Crystallography Open Database"}, "values": {"band_gap_by_HISS_in_eV": 2.67, "excess_of_the_least_direct_gap_over_the_band_gap_by_HISS_in_eV": 0}, "notes_on_the_results": {"notes": ["Band gap (HISS): 2.67 eV, direct, at Γ. r²SCAN's own gap is 1.05 eV, and direct."]}, "run_times": {"this_calculation": ["HISS single point (3 atoms, 8×8×8 k-mesh): 15 s on 16 vCPUs (Intel Xeon)."]}}